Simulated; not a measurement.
{"formula": "SrIn2P2", "space_group": "P2_1/m", "property": "band gap", "method": {"name": "HSE06, without phonons or spin–orbit coupling, but for the values that name the coupling", "program": "dft", "known_error": "In our tests on 150 semiconductors to which it gave 1 to 4 eV, HSE06 missed the measured gap by 0.3 eV on average, and was up to about 1 eV too narrow in ionic ones."}, "notes": ["Coordinates of k are in the reciprocal axes of the conventional cell."], "structure": {"cell": {"a": 9.78, "b": 4.121, "c": 12.813, "beta": 94.15}, "sites": [["Sr", "2e", 0.0588, 0.25, 0.344], ["Sr", "2e", 0.6481, 0.25, 0.9055], ["In", "2e", 0.0388, 0.25, 0.9034], ["In", "2e", 0.2645, 0.25, 0.7847], ["In", "2e", 0.4561, 0.25, 0.3349], ["In", "2e", 0.6928, 0.25, 0.4662], ["P", "2e", 0.1268, 0.25, 0.1038], ["P", "2e", 0.1622, 0.25, 0.5896], ["P", "2e", 0.5816, 0.25, 0.1557], ["P", "2e", 0.708, 0.25, 0.6687]], "relaxed_in": "r²SCAN+rVV10", "starting_structure": "a guess, made by putting other elements into another crystal's structure, and relaxing or resizing it with learned potentials"}, "values": {"band_gap_eV": 1.0, "gap_type": "direct", "valence_top_at": "zone-boundary point k = (0.5, 0, −0.5)", "conduction_bottom_at": "zone-boundary point k = (0.5, 0, −0.5)", "least_direct_gap_eV": 1.0, "band_gap_with_spin_orbit_eV": 1.0}, "ground_state": {"method": "r²SCAN+rVV10", "program": "dft", "energy_above_hull_meV_per_atom": 52, "band_gap_eV": 0.74, "magnetic_order": "none"}, "notes_on_the_results": {"notes": ["Spin–orbit coupling doesn't change the gap in r²SCAN on this structure, and so is taken not to change HSE06's.", "The remaining notes are on the crystal's structure and ground state.", "The crystal lies 52 meV per atom above another structure of this formula, a measured one (COD 2017324) in space group P6_3/mmc."]}, "run_times": {"this_property": ["HSE06 single point with band energies (20 atoms, 30 k-points, bands at 8 k-points): 36 s on 32 vCPUs (Intel Xeon).", "r²SCAN single point (20 atoms, 20 k-points): 9 s on 4 vCPUs (Intel Xeon).", "r²SCAN single point (20 atoms, 84 k-points): 21 s on 16 vCPUs (Intel Xeon).", "r²SCAN single point with band energies, 3 runs (20 atoms, 48 k-points): from 9 s (bands at 10 k-points) to 27 s (bands at 99 k-points) on 16 vCPUs (Intel Xeon), summing to 49 s.", "r²SCAN+SOC single point with band energies (20 atoms, 30 k-points, with a search for the band edges over many further k-points): 56 s on 16 vCPUs (Intel Xeon).", "Together these used 53 vCPU-minutes.", "Of these, the runs added for a study of the band edges with spin–orbit coupling (methods run: r²SCAN, r²SCAN+SOC) used 34 vCPU-minutes.", "A calculation may also rest on runs that weren't added for it."]}}